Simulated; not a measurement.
{"formula": "SrCaCdAsP", "space_group": "Cmc2_1", "property": "refractive index and optical absorption", "method": {"name": "r²SCAN+rVV10 by independent particles, moved to HSE06's gap, without excitons, local fields, phonons or spin–orbit coupling", "program": "dft", "known_error": "In our tests on 54 crystals with direct gaps over 1.2 eV, it missed the refractive index measured below the gap by 3% on average, while Abbe numbers were about a quarter too high, and absorption near the edge was often only half the measured."}, "notes": ["The onsets share the error of HSE06's gap. In our tests on 150 semiconductors to which it gave 1 to 4 eV, HSE06 missed the measured gap by 0.3 eV on average, and was up to about 1 eV too narrow in ionic ones.", "The remaining notes are on the crystal's structure and ground state.", "The gap in r²SCAN+rVV10 is typically 20 to 30% too narrow, by our tests."], "caution": "Some of these results are doubtful; see the notes after them.", "structure": {"cell": {"a": 4.319, "b": 17.056, "c": 6.889}, "sites": [["Sr", "4a", 0, 0.1953, 0], ["Ca", "4a", 0, 0.0265, 0.3056], ["Cd", "4a", 0, 0.4032, 0.1415], ["As", "4a", 0, 0.1739, 0.5233], ["P", "4a", 0, 0.4427, 0.5174]], "relaxed_in": "r²SCAN+rVV10", "starting_structure": "a calculated one from the Open Quantum Materials Database"}, "values": {"refractive_index_at_long_wavelengths": 2.95, "electronic_permittivity": 8.68, "refractive_index_at_589_nm": 3.48, "refractive_index_at_589_nm_by_polarisation": {"along a": 3.5, "along b": 3.6, "along c": 3.33}, "birefringence_at_long_wavelengths": 0.089, "birefringence_at_589_nm": 0.269, "abbe_number": null, "onset_of_direct_absorption_at_1_per_μm_eV": 1.74, "onset_above_band_gap_eV": 0.16, "onset_of_direct_absorption_at_10_per_μm_eV": 2.53, "direct_absorption_at_589_nm_per_μm": 3.3, "efficiency_of_an_ideal_solar_cell_0.5_μm_thick_by_direct_absorption_percent": 25.1}, "ground_state": {"method": "r²SCAN+rVV10", "program": "dft", "energy_above_hull_meV_per_atom": 1, "magnetic_order": "none"}, "notes_on_the_results": {"notes": ["Every transition is moved up by 0.31 eV, which makes the least direct gap 1.60 eV, as in HSE06. The band gap in HSE06 is 1.58 eV, and without phonons nothing is absorbed between the two.", "The transition across r²SCAN+rVV10's least direct gap, at Γ, is allowed: its Kane energy 2|p|²/m is 3.26 eV, as a mean over polarisations (2.3 along a, 0.00 along b and 7.5 along c). That is summed over the 2 transitions within about 0.03 eV of the lowest.", "Some polarisation reaches 1 per μm at 1.64 eV, and at 2.05 eV all of them do, a spread of 0.41 eV. By axis, it is first reached at 2.05 eV along a, 1.93 eV along b and 1.64 eV along c.", "Up to 9 eV, the mean ε₂, smoothed by 0.1 eV, has a peak of 14 at 4.2 eV.", "Light of 589 nm lies above the direct gap, so the index there is the real part of a complex one, which we haven't tested and which can change fast with the wavelength. The mean index rises by 0.4068 from 656 to 486 nm, for an Abbe number of 6.1, which doesn't count, since the crystal absorbs at or near those wavelengths.", "Sunlight (AM1.5G) offers 26.4 mA/cm² above the band gap of 1.58 eV, of which a film 500 nm thick on a mirror, with no reflection at its front, absorbs 21.5. With only the radiative loss of a perfect absorber with that gap, a film's efficiency would be 25.1%.", "Spin–orbit coupling, which is left out, narrows the band gap by 0.05 eV, and may move the onsets by as much."]}, "run_times": {"this_property": ["HSE06 single point with band energies (10 atoms, 80 k-points, bands at 1 k-point): 25 s on 16 vCPUs (AMD EPYC).", "r²SCAN+rVV10 single point with independent-particle optics (10 atoms, 80 k-points, 40-point k-mesh for the optics, 127 bands, k·p interpolation between the k-points): 52 s on 4 vCPUs (AMD EPYC).", "r²SCAN+rVV10 single point with independent-particle optics (10 atoms, 80 k-points, 1 k-point for the optics, 36 empty bands): 30 s on 4 vCPUs (AMD EPYC).", "Together these used 12 vCPU-minutes."]}}